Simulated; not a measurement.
{"material": "amorphous Sn₀.₇Hf₀.₃O₂ on GaN", "family": "amorphous insulators on GaN and silicon carbide", "design": {"channel": "GaN", "host": "Sn", "guest": "Hf", "share": 0.3, "nitrogen": 0}, "what": "one periodic stack of amorphous Sn₀.₇Hf₀.₃O₂ and GaN(0001), with two interfaces", "formula": "Ga120Hf11Sn26H18N120O83", "method": "Quenched from the melt with the learned potential PET-MAD, and partly relaxed in r²SCAN with the channel's inner planes held. The barriers use this stack's line-up, HSE06 edges for the channel, and dielectric-dependent PBE0 edges for the vibrating glass. The channel is two mirrored halves, whose backs are capped with hydrogen and face each other across a gap.", "check_against_measurements": {"summary": "Barriers for holes were compared with 18 photoemission values from three groups, mostly of simple oxides on GaN. A change of insulator within one group's values was 0.63 eV off, against 1.03 eV for predicting no change, but among the metal oxides alone it was hardly better than predicting no change. Barriers for electrons failed the same check (1.6 eV off, no better than no change), and oxynitrides, the interface's own dipole and the other properties are unchecked.", "properties": {"barrier for holes": {"bar": "missed, with an error in a change of 0.63 eV, where 0.5 was allowed and predicting no change gives 1.03", "least_change_taken_as_resolved": "0.65 eV"}}, "failed": {"barrier for electrons": "an error in a change of 1.63 eV, against a bar of 0.50 and 1.60 for predicting no change"}}, "known_limit": "Against 12 measured cases on GaN and SiC, ten of this method's conduction edges were within about 0.8 eV, as often high as low. MgO's was about 3 eV too low, and that of an oxide of Al and Ti 1.5 eV too high. So a change in the barrier for electrons between insulators was no better than predicting none.", "caveats": ["By our own rule, a cell is partly crystallised if its cations' strongest Bragg peak is over half a perfect crystal's. Glassy ones have 0.15 to 0.4 of it, and some lie between.", "The hybrid's gaps of these glasses can miss those of real films by about 2 eV either way. Silica's is 9.9 eV against a measured 8.9 (Afanas'ev and Stesmans, 2000), and MgO's barriers on GaN are 2.3 eV for holes and 0.1 for electrons, against a measured 1.2 and 2.8 (Supardan and colleagues, 2019)."], "quench_ps": 13.8, "partly_crystallised": false, "strongest_bragg_peak_of_the_cations": 0.29, "barriers_ev": {"electrons": -0.415, "holes": 1.181}, "r2scan_gap_at_one_k_point_ev": 1.688, "largest_force_left_ev_angstrom": 0.113, "structure_from_learned_potential": {"lattice_angstrom": [[9.567, 5.524, 0.0], [-9.567, 5.524, 0.0], [0.0, 0.0, 45.98]], "sites_fractional": [["Ga", 0.998, 0.503, 0.61], ["Ga", 0.1668, 0.8366, 0.6109], ["Ga", 0.998, 0.9997, 0.6122], ["Ga", 0.1643, 0.3332, 0.6101], ["Ga", 0.3304, 0.6682, 0.6093], ["Ga", 0.333, 0.1687, 0.6116], ["Ga", 0.4951, 0.5006, 0.61], ["Ga", 0.6684, 0.832, 0.6111], ["Ga", 0.4985, 0.9995, 0.6104], ["Ga", 0.665, 0.3295, 0.6086], ["Ga", 0.8272, 0.6629, 0.6082], ["Ga", 0.8306, 0.1636, 0.6095], ["N", 0.1641, 0.6698, 0.5959], ["N", 0.3329, 0.0024, 0.5968], ["N", 0.1655, 0.1666, 0.597], ["N", 0.3288, 0.5, 0.5959], ["N", 0.4999, 0.8338, 0.5969], ["N", 0.4979, 0.334, 0.5969], ["N", 0.6614, 0.663, 0.595], ["N", 0.8351, 0.9984, 0.5959], ["N", 0.6634, 0.1623, 0.5951], ["N", 0.8311, 0.4977, 0.5951], ["N", 0.9981, 0.8328, 0.5973], ["N", 0.9988, 0.3355, 0.597], ["Ga", 0.1662, 0.6672, 0.5538], ["Ga", 0.3335, 0.0006, 0.5542], ["Ga", 0.1664, 0.1663, 0.5544], ["Ga", 0.3329, 0.4999, 0.5537], ["Ga", 0.5007, 0.8337, 0.5543], ["Ga", 0.4995, 0.3335, 0.5542], ["Ga", 0.6657, 0.6663, 0.5535], ["Ga", 0.8339, 0.9993, 0.5541], ["Ga", 0.6662, 0.1657, 0.5534], ["Ga", 0.8333, 0.4997, 0.5533], ["Ga", 0.0001, 0.8338, 0.5544], ["Ga", 0.9999, 0.3337, 0.5542], ["N", 0.0, 0.5, 0.5398], ["N", 0.1667, 0.8333, 0.5398], ["N", 0.0, 0.0, 0.5398], ["N", 0.1667, 0.3333, 0.5398], ["N", 0.3333, 0.6667, 0.5398], ["N", 0.3333, 0.1667, 0.5398], ["N", 0.5, 0.5, 0.5398], ["N", 0.6667, 0.8333, 0.5398], ["N", 0.5, 0.0, 0.5398], ["N", 0.6667, 0.3333, 0.5398], ["N", 0.8333, 0.6667, 0.5398], ["N", 0.8333, 0.1667, 0.5398], ["Ga", 0.0, 0.5, 0.4972], ["Ga", 0.1667, 0.8333, 0.4972], ["Ga", 0.0, 0.0, 0.4972], ["Ga", 0.1667, 0.3333, 0.4972], ["Ga", 0.3333, 0.6667, 0.4972], ["Ga", 0.3333, 0.1667, 0.4972], ["Ga", 0.5, 0.5, 0.4972], ["Ga", 0.6667, 0.8333, 0.4972], ["Ga", 0.5, 0.0, 0.4972], ["Ga", 0.6667, 0.3333, 0.4972], ["Ga", 0.8333, 0.6667, 0.4972], ["Ga", 0.8333, 0.1667, 0.4972], ["N", 0.1667, 0.6667, 0.4833], ["N", 0.3333, 1.0, 0.4833], ["N", 0.1667, 0.1667, 0.4833], ["N", 0.3333, 0.5, 0.4833], ["N", 0.5, 0.8333, 0.4833], ["N", 0.5, 0.3333, 0.4833], ["N", 0.6667, 0.6667, 0.4833], ["N", 0.8333, 1.0, 0.4833], ["N", 0.6667, 0.1667, 0.4833], ["N", 0.8333, 0.5, 0.4833], ["N", 0.0, 0.8333, 0.4833], ["N", 1.0, 0.3333, 0.4833], ["Ga", 0.1667, 0.6667, 0.4408], ["Ga", 0.3333, 1.0, 0.4408], ["Ga", 0.1667, 0.1667, 0.4408], ["Ga", 0.3333, 0.5, 0.4408], ["Ga", 0.5, 0.8333, 0.4408], ["Ga", 0.5, 0.3333, 0.4408], ["Ga", 0.6667, 0.6667, 0.4408], ["Ga", 0.8333, 1.0, 0.4408], ["Ga", 0.6667, 0.1667, 0.4408], ["Ga", 0.8333, 0.5, 0.4408], ["Ga", 0.0, 0.8333, 0.4408], ["Ga", 1.0, 0.3333, 0.4408], ["N", 0.0, 0.5, 0.4268], ["N", 0.1667, 0.8333, 0.4268], ["N", 0.0, 0.0, 0.4268], ["N", 0.1667, 0.3333, 0.4268], ["N", 0.3333, 0.6667, 0.4268], ["N", 0.3333, 0.1667, 0.4268], ["N", 0.5, 0.5, 0.4268], ["N", 0.6667, 0.8333, 0.4268], ["N", 0.5, 0.0, 0.4268], ["N", 0.6667, 0.3333, 0.4268], ["N", 0.8333, 0.6667, 0.4268], ["N", 0.8333, 0.1667, 0.4268], ["Ga", 0.0, 0.5, 0.3843], ["Ga", 0.1667, 0.8333, 0.3843], ["Ga", 0.0, 0.0, 0.3843], ["Ga", 0.1667, 0.3333, 0.3843], ["Ga", 0.3333, 0.6667, 0.3843], ["Ga", 0.3333, 0.1667, 0.3843], ["Ga", 0.5, 0.5, 0.3843], ["Ga", 0.6667, 0.8333, 0.3843], ["Ga", 0.5, 0.0, 0.3843], ["Ga", 0.6667, 0.3333, 0.3843], ["Ga", 0.8333, 0.6667, 0.3843], ["Ga", 0.8333, 0.1667, 0.3843], ["N", 0.1667, 0.6667, 0.3703], ["N", 0.3333, 1.0, 0.3703], ["N", 0.1667, 0.1667, 0.3703], ["N", 0.3333, 0.5, 0.3703], ["N", 0.5, 0.8333, 0.3703], ["N", 0.5, 0.3333, 0.3703], ["N", 0.6667, 0.6667, 0.3703], ["N", 0.8333, 1.0, 0.3703], ["N", 0.6667, 0.1667, 0.3703], ["N", 0.8333, 0.5, 0.3703], ["N", 0.0, 0.8333, 0.3703], ["N", 1.0, 0.3333, 0.3703], ["H", 0.3333, 1.0, 0.3482], ["H", 0.1667, 0.1667, 0.3482], ["H", 0.3333, 0.5, 0.3482], ["H", 0.5, 0.8333, 0.3482], ["H", 0.6667, 0.6667, 0.3482], ["H", 0.6667, 0.1667, 0.3482], ["H", 0.8333, 0.5, 0.3482], ["H", 0.0, 0.8333, 0.3482], ["H", 1.0, 0.3333, 0.3482], ["Ga", 0.0039, 0.5004, 0.9992], ["Ga", 0.169, 0.8347, 0.9996], ["Ga", 0.0008, 0.0036, 0.9983], ["Ga", 0.173, 0.3388, 0.002], ["Ga", 0.3378, 0.6701, 0.9993], ["Ga", 0.3324, 0.1672, 0.0], ["Ga", 0.5037, 0.5059, 0.9999], ["Ga", 0.6675, 0.8373, 0.0004], ["Ga", 0.5029, 0.007, 0.9986], ["Ga", 0.6685, 0.3417, 1.0], ["Ga", 0.8345, 0.6718, 0.001], ["Ga", 0.8347, 0.1709, 0.9989], ["N", 0.1698, 0.6682, 0.0136], ["N", 0.3358, 0.0007, 0.0141], ["N", 0.1659, 0.1672, 0.014], ["N", 0.3393, 0.5068, 0.0147], ["N", 0.5018, 0.8396, 0.0133], ["N", 0.5, 0.3366, 0.0136], ["N", 0.668, 0.6718, 0.0148], ["N", 0.8342, 0.0043, 0.0135], ["N", 0.6684, 0.1732, 0.0131], ["N", 0.8377, 0.505, 0.0135], ["N", 0.0033, 0.838, 0.0133], ["N", 0.0014, 0.3338, 0.0143], ["Ga", 0.1673, 0.6668, 0.0559], ["Ga", 0.334, 0.9998, 0.0561], ["Ga", 0.1662, 0.166, 0.0563], ["Ga", 0.3346, 0.5015, 0.0567], ["Ga", 0.5001, 0.8343, 0.0559], ["Ga", 0.4999, 0.3337, 0.0561], ["Ga", 0.6665, 0.6673, 0.0567], ["Ga", 0.834, 0.001, 0.0559], ["Ga", 0.6669, 0.1672, 0.0559], ["Ga", 0.8344, 0.5006, 0.0562], ["Ga", 0.001, 0.8346, 0.056], ["Ga", 0.9998, 0.3332, 0.0563], ["N", 0.0, 0.5, 0.0704], ["N", 0.1667, 0.8333, 0.0704], ["N", 0.0, 0.0, 0.0704], ["N", 0.1667, 0.3333, 0.0704], ["N", 0.3333, 0.6667, 0.0704], ["N", 0.3333, 0.1667, 0.0704], ["N", 0.5, 0.5, 0.0704], ["N", 0.6667, 0.8333, 0.0704], ["N", 0.5, 0.0, 0.0704], ["N", 0.6667, 0.3333, 0.0704], ["N", 0.8333, 0.6667, 0.0704], ["N", 0.8333, 0.1667, 0.0704], ["Ga", 0.0, 0.5, 0.113], ["Ga", 0.1667, 0.8333, 0.113], ["Ga", 0.0, 0.0, 0.113], ["Ga", 0.1667, 0.3333, 0.113], ["Ga", 0.3333, 0.6667, 0.113], ["Ga", 0.3333, 0.1667, 0.113], ["Ga", 0.5, 0.5, 0.113], ["Ga", 0.6667, 0.8333, 0.113], ["Ga", 0.5, 0.0, 0.113], ["Ga", 0.6667, 0.3333, 0.113], ["Ga", 0.8333, 0.6667, 0.113], ["Ga", 0.8333, 0.1667, 0.113], ["N", 0.1667, 0.6667, 0.1269], ["N", 0.3333, 1.0, 0.1269], ["N", 0.1667, 0.1667, 0.1269], ["N", 0.3333, 0.5, 0.1269], ["N", 0.5, 0.8333, 0.1269], ["N", 0.5, 0.3333, 0.1269], ["N", 0.6667, 0.6667, 0.1269], ["N", 0.8333, 1.0, 0.1269], ["N", 0.6667, 0.1667, 0.1269], ["N", 0.8333, 0.5, 0.1269], ["N", 0.0, 0.8333, 0.1269], ["N", 1.0, 0.3333, 0.1269], ["Ga", 0.1667, 0.6667, 0.1695], ["Ga", 0.3333, 1.0, 0.1695], ["Ga", 0.1667, 0.1667, 0.1695], ["Ga", 0.3333, 0.5, 0.1695], ["Ga", 0.5, 0.8333, 0.1695], ["Ga", 0.5, 0.3333, 0.1695], ["Ga", 0.6667, 0.6667, 0.1695], ["Ga", 0.8333, 1.0, 0.1695], ["Ga", 0.6667, 0.1667, 0.1695], ["Ga", 0.8333, 0.5, 0.1695], ["Ga", 0.0, 0.8333, 0.1695], ["Ga", 1.0, 0.3333, 0.1695], ["N", 0.0, 0.5, 0.1834], ["N", 0.1667, 0.8333, 0.1834], ["N", 0.0, 0.0, 0.1834], ["N", 0.1667, 0.3333, 0.1834], ["N", 0.3333, 0.6667, 0.1834], ["N", 0.3333, 0.1667, 0.1834], ["N", 0.5, 0.5, 0.1834], ["N", 0.6667, 0.8333, 0.1834], ["N", 0.5, 0.0, 0.1834], ["N", 0.6667, 0.3333, 0.1834], ["N", 0.8333, 0.6667, 0.1834], ["N", 0.8333, 0.1667, 0.1834], ["Ga", 0.0, 0.5, 0.2259], ["Ga", 0.1667, 0.8333, 0.2259], ["Ga", 0.0, 0.0, 0.2259], ["Ga", 0.1667, 0.3333, 0.2259], ["Ga", 0.3333, 0.6667, 0.2259], ["Ga", 0.3333, 0.1667, 0.2259], ["Ga", 0.5, 0.5, 0.2259], ["Ga", 0.6667, 0.8333, 0.2259], ["Ga", 0.5, 0.0, 0.2259], ["Ga", 0.6667, 0.3333, 0.2259], ["Ga", 0.8333, 0.6667, 0.2259], ["Ga", 0.8333, 0.1667, 0.2259], ["N", 0.1667, 0.6667, 0.2399], ["N", 0.3333, 1.0, 0.2399], ["N", 0.1667, 0.1667, 0.2399], ["N", 0.3333, 0.5, 0.2399], ["N", 0.5, 0.8333, 0.2399], ["N", 0.5, 0.3333, 0.2399], ["N", 0.6667, 0.6667, 0.2399], ["N", 0.8333, 1.0, 0.2399], ["N", 0.6667, 0.1667, 0.2399], ["N", 0.8333, 0.5, 0.2399], ["N", 0.0, 0.8333, 0.2399], ["N", 1.0, 0.3333, 0.2399], ["H", 0.3333, 1.0, 0.262], ["H", 0.1667, 0.1667, 0.262], ["H", 0.3333, 0.5, 0.262], ["H", 0.5, 0.8333, 0.262], ["H", 0.6667, 0.6667, 0.262], ["H", 0.6667, 0.1667, 0.262], ["H", 0.8333, 0.5, 0.262], ["H", 0.0, 0.8333, 0.262], ["H", 1.0, 0.3333, 0.262], ["O", 0.0731, 0.6576, 0.7519], ["O", 0.1767, 0.335, 0.6511], ["O", 0.9406, 0.3927, 0.7999], ["O", 0.8425, 0.4563, 0.7422], ["O", 0.1719, 0.54, 0.6986], ["O", 0.6369, 0.0539, 0.9049], ["O", 0.5864, 0.5866, 0.8612], ["O", 0.9813, 0.9313, 0.8632], ["O", 0.02, 0.1689, 0.8464], ["Sn", 0.0322, 0.3508, 0.8318], ["Hf", 0.0374, 0.2988, 0.934], ["O", 0.7784, 0.7888, 0.7027], ["O", 0.1983, 0.3586, 0.9627], ["O", 0.0265, 0.636, 0.9062], ["O", 0.8405, 0.2673, 0.8555], ["Hf", 0.3145, 0.0062, 0.933], ["O", 0.2858, 0.843, 0.7045], ["Sn", 0.2512, 0.9236, 0.8158], ["Sn", 0.6893, 0.2579, 0.7335], ["O", 0.4729, 0.5082, 0.6502], ["O", 0.7412, 0.9494, 0.8481], ["O", 0.4794, 0.5716, 0.7498], ["Hf", 0.5834, 0.7569, 0.868], ["Sn", 0.5778, 0.8163, 0.7227], ["Hf", 0.9111, 0.9615, 0.8245], ["O", 0.316, 0.1327, 0.9617], ["O", 0.9722, 0.0742, 0.7004], ["O", 0.298, 0.3604, 0.7033], ["O", 0.6641, 0.8484, 0.9597], ["Sn", 0.8277, 0.8571, 0.9361], ["O", 0.332, 0.1682, 0.6523], ["Hf", 0.0281, 0.7907, 0.8807], ["O", 0.0048, 0.8867, 0.7374], ["O", 0.1023, 0.9765, 0.8085], ["Sn", 0.5055, 0.3033, 0.8808], ["O", 0.7173, 0.8647, 0.7541], ["O", 0.4937, 0.6693, 0.6935], ["O", 0.1794, 0.8239, 0.9593], ["Sn", 0.271, 0.8057, 0.7502], ["O", 0.9818, 0.0046, 0.9583], ["O", 0.2128, 0.2937, 0.9107], ["O", 0.7661, 0.6291, 0.7655], ["Sn", 0.0011, 0.4395, 0.7599], ["O", 0.2005, 0.0423, 0.6996], ["O", 0.1766, 0.4934, 0.9171], ["Sn", 0.3291, 0.6487, 0.8209], ["O", 0.3172, 0.2159, 0.8636], ["O", 0.3371, 0.8371, 0.9169], ["O", 0.7074, 0.8828, 0.9035], ["Sn", 0.4958, 0.2719, 0.8], ["O", 0.9774, 0.689, 0.6948], ["Hf", 0.8048, 0.0976, 0.8801], ["O", 0.9395, 0.0397, 0.7827], ["O", 0.3553, 0.6777, 0.9585], ["Sn", 0.1346, 0.0503, 0.767], ["O", 0.1738, 0.8325, 0.8528], ["Sn", 0.3123, 0.5144, 0.6757], ["Sn", 0.3509, 0.0219, 0.6786], ["Sn", 0.883, 0.0662, 0.7407], ["O", 0.6766, 0.3648, 0.959], ["O", 0.1961, 0.4906, 0.7563], ["O", 0.4826, 0.1639, 0.9112], ["O", 0.4556, 0.8339, 0.7506], ["Sn", 0.9105, 0.4573, 0.8801], ["O", 0.5156, 0.5194, 0.9598], ["Sn", 0.8986, 0.6634, 0.7365], ["O", 0.4708, 0.6728, 0.9082], ["O", 0.0264, 0.4926, 0.96], ["O", 0.6866, 0.8156, 0.6491], ["O", 0.9914, 0.534, 0.6501], ["Sn", 0.6288, 0.675, 0.7802], ["O", 0.1141, 0.1967, 0.7449], ["Sn", 0.8087, 0.477, 0.6722], ["O", 0.2666, 0.7629, 0.7977], ["O", 0.8266, 0.14, 0.6481], ["O", 0.6807, 0.3102, 0.6477], ["O", 0.686, 0.5123, 0.6981], ["O", 0.8179, 0.713, 0.9075], ["O", 0.5265, 0.7161, 0.8099], ["O", 0.2966, 0.6534, 0.6487], ["Hf", 0.1347, 0.1327, 0.8826], ["O", 0.9585, 0.119, 0.9062], ["Hf", 0.5247, 0.8565, 0.9296], ["O", 0.8845, 0.6053, 0.8564], ["Hf", 0.9758, 0.8958, 0.6913], ["O", 0.3271, 0.2503, 0.7754], ["O", 0.8564, 0.23, 0.7476], ["Sn", 0.1749, 0.1871, 0.6774], ["O", 0.8047, 0.315, 0.6957], ["Sn", 0.684, 0.5266, 0.9335], ["O", 0.7172, 0.4006, 0.9018], ["O", 0.2297, 0.446, 0.8159], ["Hf", 0.357, 0.484, 0.9298], ["Sn", 0.6841, 0.1327, 0.6734], ["O", 0.1913, 0.8511, 0.6517], ["O", 0.4106, 0.751, 0.8567], ["Sn", 0.1729, 0.6569, 0.9364], ["Sn", 0.1545, 0.6816, 0.6762], ["O", 0.8362, 0.1958, 0.9587], ["O", 0.878, 0.3044, 0.91], ["O", 0.6979, 0.0168, 0.7093], ["O", 0.4249, 0.0969, 0.8218], ["O", 0.8129, 0.6832, 0.9613], ["O", 0.0345, 0.0063, 0.6519], ["O", 0.6121, 0.349, 0.8427], ["O", 0.2629, 0.9654, 0.7686], ["O", 0.5757, 0.4807, 0.8015], ["O", 0.5017, 0.4364, 0.9099], ["O", 0.4967, 0.0082, 0.6515], ["Sn", 0.7115, 0.5622, 0.8352], ["Sn", 0.6502, 0.6486, 0.6727], ["O", 0.7874, 0.7546, 0.8159], ["O", 0.0861, 0.5092, 0.8582], ["O", 0.5776, 0.219, 0.7677], ["O", 0.5206, 0.0255, 0.9571], ["Sn", 0.2978, 0.3889, 0.7492], ["Hf", 0.6856, 0.2171, 0.9325], ["O", 0.5357, 0.1399, 0.7018], ["O", 0.7986, 0.6315, 0.6476], ["O", 0.1555, 0.9767, 0.9054]]}, "structure_after_r2scan": {"lattice_angstrom": [[9.567, 5.524, 0.0], [-9.567, 5.524, 0.0], [0.0, 0.0, 45.98]], "sites_fractional": [["Ga", 0.0007, 0.5027, 0.6092], ["Ga", 0.168, 0.8366, 0.6109], ["Ga", 0.0, 0.9996, 0.612], ["Ga", 0.1658, 0.3339, 0.61], ["Ga", 0.3332, 0.6683, 0.6095], ["Ga", 0.3336, 0.1687, 0.6111], ["Ga", 0.4973, 0.5008, 0.6109], ["Ga", 0.6702, 0.8327, 0.6119], ["Ga", 0.4986, 0.9993, 0.6096], ["Ga", 0.6669, 0.331, 0.6078], ["Ga", 0.8283, 0.6626, 0.6083], ["Ga", 0.8323, 0.1633, 0.6093], ["N", 0.1674, 0.6705, 0.5961], ["N", 0.3329, 0.0021, 0.5965], ["N", 0.1662, 0.167, 0.597], ["N", 0.3318, 0.5003, 0.5963], ["N", 0.5021, 0.834, 0.5971], ["N", 0.4994, 0.3349, 0.597], ["N", 0.6627, 0.6637, 0.5956], ["N", 0.8361, 0.9977, 0.5962], ["N", 0.6647, 0.163, 0.5951], ["N", 0.8336, 0.4988, 0.595], ["N", 0.9991, 0.8321, 0.5975], ["N", 0.0003, 0.335, 0.5967], ["Ga", 0.1669, 0.6676, 0.5537], ["Ga", 0.3334, 0.0005, 0.5539], ["Ga", 0.1663, 0.1664, 0.5543], ["Ga", 0.3334, 0.5, 0.5538], ["Ga", 0.5011, 0.8337, 0.5542], ["Ga", 0.4995, 0.3338, 0.5541], ["Ga", 0.6656, 0.6664, 0.5537], ["Ga", 0.8338, 0.999, 0.5541], ["Ga", 0.6664, 0.1657, 0.5532], ["Ga", 0.8336, 0.5, 0.5531], ["Ga", 0.0002, 0.8338, 0.5543], ["Ga", 0.0002, 0.3335, 0.5539], ["N", 0.0, 0.5, 0.5398], ["N", 0.1667, 0.8333, 0.5398], ["N", 0.0, 0.0, 0.5398], ["N", 0.1667, 0.3333, 0.5398], ["N", 0.3333, 0.6667, 0.5398], ["N", 0.3333, 0.1667, 0.5398], ["N", 0.5, 0.5, 0.5398], ["N", 0.6667, 0.8333, 0.5398], ["N", 0.5, 0.0, 0.5398], ["N", 0.6667, 0.3333, 0.5398], ["N", 0.8333, 0.6667, 0.5398], ["N", 0.8333, 0.1667, 0.5398], ["Ga", 0.0, 0.5, 0.4972], ["Ga", 0.1667, 0.8333, 0.4972], ["Ga", 0.0, 0.0, 0.4972], ["Ga", 0.1667, 0.3333, 0.4972], ["Ga", 0.3333, 0.6667, 0.4972], ["Ga", 0.3333, 0.1667, 0.4972], ["Ga", 0.5, 0.5, 0.4972], ["Ga", 0.6667, 0.8333, 0.4972], ["Ga", 0.5, 0.0, 0.4972], ["Ga", 0.6667, 0.3333, 0.4972], ["Ga", 0.8333, 0.6667, 0.4972], ["Ga", 0.8333, 0.1667, 0.4972], ["N", 0.1667, 0.6667, 0.4833], ["N", 0.3333, 1.0, 0.4833], ["N", 0.1667, 0.1667, 0.4833], ["N", 0.3333, 0.5, 0.4833], ["N", 0.5, 0.8333, 0.4833], ["N", 0.5, 0.3333, 0.4833], ["N", 0.6667, 0.6667, 0.4833], ["N", 0.8333, 1.0, 0.4833], ["N", 0.6667, 0.1667, 0.4833], ["N", 0.8333, 0.5, 0.4833], ["N", 0.0, 0.8333, 0.4833], ["N", 1.0, 0.3333, 0.4833], ["Ga", 0.1667, 0.6667, 0.4408], ["Ga", 0.3333, 1.0, 0.4408], ["Ga", 0.1667, 0.1667, 0.4408], ["Ga", 0.3333, 0.5, 0.4408], ["Ga", 0.5, 0.8333, 0.4408], ["Ga", 0.5, 0.3333, 0.4408], ["Ga", 0.6667, 0.6667, 0.4408], ["Ga", 0.8333, 1.0, 0.4408], ["Ga", 0.6667, 0.1667, 0.4408], ["Ga", 0.8333, 0.5, 0.4408], ["Ga", 0.0, 0.8333, 0.4408], ["Ga", 1.0, 0.3333, 0.4408], ["N", 0.0, 0.5, 0.4268], ["N", 0.1667, 0.8333, 0.4268], ["N", 0.0, 0.0, 0.4268], ["N", 0.1667, 0.3333, 0.4268], ["N", 0.3333, 0.6667, 0.4268], ["N", 0.3333, 0.1667, 0.4268], ["N", 0.5, 0.5, 0.4268], ["N", 0.6667, 0.8333, 0.4268], ["N", 0.5, 0.0, 0.4268], ["N", 0.6667, 0.3333, 0.4268], ["N", 0.8333, 0.6667, 0.4268], ["N", 0.8333, 0.1667, 0.4268], ["Ga", 0.0, 0.5, 0.3843], ["Ga", 0.1667, 0.8333, 0.3843], ["Ga", 0.0, 0.0, 0.3843], ["Ga", 0.1667, 0.3333, 0.3843], ["Ga", 0.3333, 0.6667, 0.3843], ["Ga", 0.3333, 0.1667, 0.3843], ["Ga", 0.5, 0.5, 0.3843], ["Ga", 0.6667, 0.8333, 0.3843], ["Ga", 0.5, 0.0, 0.3843], ["Ga", 0.6667, 0.3333, 0.3843], ["Ga", 0.8333, 0.6667, 0.3843], ["Ga", 0.8333, 0.1667, 0.3843], ["N", 0.1667, 0.6667, 0.3703], ["N", 0.3333, 1.0, 0.3703], ["N", 0.1667, 0.1667, 0.3703], ["N", 0.3333, 0.5, 0.3703], ["N", 0.5, 0.8333, 0.3703], ["N", 0.5, 0.3333, 0.3703], ["N", 0.6667, 0.6667, 0.3703], ["N", 0.8333, 1.0, 0.3703], ["N", 0.6667, 0.1667, 0.3703], ["N", 0.8333, 0.5, 0.3703], ["N", 0.0, 0.8333, 0.3703], ["N", 1.0, 0.3333, 0.3703], ["H", 0.3333, 1.0, 0.3482], ["H", 0.1667, 0.1667, 0.3482], ["H", 0.3333, 0.5, 0.3482], ["H", 0.5, 0.8333, 0.3482], ["H", 0.6667, 0.6667, 0.3482], ["H", 0.6667, 0.1667, 0.3482], ["H", 0.8333, 0.5, 0.3482], ["H", 0.0, 0.8333, 0.3482], ["H", 1.0, 0.3333, 0.3482], ["Ga", 0.0024, 0.4973, 0.9997], ["Ga", 0.1678, 0.831, 0.9998], ["Ga", 0.9988, 0.9995, 0.9984], ["Ga", 0.1707, 0.3352, 0.0024], ["Ga", 0.3362, 0.6668, 0.9997], ["Ga", 0.3305, 0.163, 0.9999], ["Ga", 0.5021, 0.5026, 0.0003], ["Ga", 0.6659, 0.8339, 0.0009], ["Ga", 0.5013, 0.003, 0.9988], ["Ga", 0.6667, 0.3376, 0.0003], ["Ga", 0.8328, 0.668, 0.0012], ["Ga", 0.8332, 0.1675, 0.9994], ["N", 0.1687, 0.6652, 0.0139], ["N", 0.3345, 0.9975, 0.0141], ["N", 0.1646, 0.1636, 0.014], ["N", 0.3375, 0.5033, 0.0147], ["N", 0.5004, 0.8364, 0.0134], ["N", 0.4981, 0.3328, 0.0135], ["N", 0.6668, 0.6686, 0.0149], ["N", 0.833, 0.001, 0.0136], ["N", 0.6668, 0.1698, 0.0131], ["N", 0.8357, 0.5016, 0.0135], ["N", 0.0019, 0.8345, 0.0132], ["N", 0.0, 0.3308, 0.0145], ["Ga", 0.1671, 0.6665, 0.0562], ["Ga", 0.3338, 0.9994, 0.0562], ["Ga", 0.166, 0.1655, 0.0563], ["Ga", 0.3343, 0.5011, 0.0567], ["Ga", 0.4998, 0.834, 0.0561], ["Ga", 0.4994, 0.3331, 0.0561], ["Ga", 0.6664, 0.6669, 0.0568], ["Ga", 0.8338, 0.0006, 0.0561], ["Ga", 0.6665, 0.1668, 0.056], ["Ga", 0.8341, 0.5002, 0.0563], ["Ga", 0.0008, 0.8341, 0.056], ["Ga", 0.9996, 0.3328, 0.0565], ["N", 0.0, 0.5, 0.0704], ["N", 0.1667, 0.8333, 0.0704], ["N", 0.0, 0.0, 0.0704], ["N", 0.1667, 0.3333, 0.0704], ["N", 0.3333, 0.6667, 0.0704], ["N", 0.3333, 0.1667, 0.0704], ["N", 0.5, 0.5, 0.0704], ["N", 0.6667, 0.8333, 0.0704], ["N", 0.5, 0.0, 0.0704], ["N", 0.6667, 0.3333, 0.0704], ["N", 0.8333, 0.6667, 0.0704], ["N", 0.8333, 0.1667, 0.0704], ["Ga", 0.0, 0.5, 0.113], ["Ga", 0.1667, 0.8333, 0.113], ["Ga", 0.0, 0.0, 0.113], ["Ga", 0.1667, 0.3333, 0.113], ["Ga", 0.3333, 0.6667, 0.113], ["Ga", 0.3333, 0.1667, 0.113], ["Ga", 0.5, 0.5, 0.113], ["Ga", 0.6667, 0.8333, 0.113], ["Ga", 0.5, 0.0, 0.113], ["Ga", 0.6667, 0.3333, 0.113], ["Ga", 0.8333, 0.6667, 0.113], ["Ga", 0.8333, 0.1667, 0.113], ["N", 0.1667, 0.6667, 0.1269], ["N", 0.3333, 1.0, 0.1269], ["N", 0.1667, 0.1667, 0.1269], ["N", 0.3333, 0.5, 0.1269], ["N", 0.5, 0.8333, 0.1269], ["N", 0.5, 0.3333, 0.1269], ["N", 0.6667, 0.6667, 0.1269], ["N", 0.8333, 1.0, 0.1269], ["N", 0.6667, 0.1667, 0.1269], ["N", 0.8333, 0.5, 0.1269], ["N", 0.0, 0.8333, 0.1269], ["N", 1.0, 0.3333, 0.1269], ["Ga", 0.1667, 0.6667, 0.1695], ["Ga", 0.3333, 1.0, 0.1695], ["Ga", 0.1667, 0.1667, 0.1695], ["Ga", 0.3333, 0.5, 0.1695], ["Ga", 0.5, 0.8333, 0.1695], ["Ga", 0.5, 0.3333, 0.1695], ["Ga", 0.6667, 0.6667, 0.1695], ["Ga", 0.8333, 1.0, 0.1695], ["Ga", 0.6667, 0.1667, 0.1695], ["Ga", 0.8333, 0.5, 0.1695], ["Ga", 0.0, 0.8333, 0.1695], ["Ga", 1.0, 0.3333, 0.1695], ["N", 0.0, 0.5, 0.1834], ["N", 0.1667, 0.8333, 0.1834], ["N", 0.0, 0.0, 0.1834], ["N", 0.1667, 0.3333, 0.1834], ["N", 0.3333, 0.6667, 0.1834], ["N", 0.3333, 0.1667, 0.1834], ["N", 0.5, 0.5, 0.1834], ["N", 0.6667, 0.8333, 0.1834], ["N", 0.5, 0.0, 0.1834], ["N", 0.6667, 0.3333, 0.1834], ["N", 0.8333, 0.6667, 0.1834], ["N", 0.8333, 0.1667, 0.1834], ["Ga", 0.0, 0.5, 0.2259], ["Ga", 0.1667, 0.8333, 0.2259], ["Ga", 0.0, 0.0, 0.2259], ["Ga", 0.1667, 0.3333, 0.2259], ["Ga", 0.3333, 0.6667, 0.2259], ["Ga", 0.3333, 0.1667, 0.2259], ["Ga", 0.5, 0.5, 0.2259], ["Ga", 0.6667, 0.8333, 0.2259], ["Ga", 0.5, 0.0, 0.2259], ["Ga", 0.6667, 0.3333, 0.2259], ["Ga", 0.8333, 0.6667, 0.2259], ["Ga", 0.8333, 0.1667, 0.2259], ["N", 0.1667, 0.6667, 0.2399], ["N", 0.3333, 1.0, 0.2399], ["N", 0.1667, 0.1667, 0.2399], ["N", 0.3333, 0.5, 0.2399], ["N", 0.5, 0.8333, 0.2399], ["N", 0.5, 0.3333, 0.2399], ["N", 0.6667, 0.6667, 0.2399], ["N", 0.8333, 1.0, 0.2399], ["N", 0.6667, 0.1667, 0.2399], ["N", 0.8333, 0.5, 0.2399], ["N", 0.0, 0.8333, 0.2399], ["N", 1.0, 0.3333, 0.2399], ["H", 0.3333, 1.0, 0.262], ["H", 0.1667, 0.1667, 0.262], ["H", 0.3333, 0.5, 0.262], ["H", 0.5, 0.8333, 0.262], ["H", 0.6667, 0.6667, 0.262], ["H", 0.6667, 0.1667, 0.262], ["H", 0.8333, 0.5, 0.262], ["H", 0.0, 0.8333, 0.262], ["H", 1.0, 0.3333, 0.262], ["O", 0.0575, 0.6355, 0.7492], ["O", 0.1813, 0.3393, 0.651], ["O", 0.9376, 0.3806, 0.8006], ["O", 0.8185, 0.4358, 0.7467], ["O", 0.1861, 0.5482, 0.6999], ["O", 0.6324, 0.0403, 0.9055], ["O", 0.5719, 0.5498, 0.8604], ["O", 0.974, 0.9123, 0.8634], ["O", 0.0077, 0.1468, 0.8465], ["Sn", 0.0236, 0.331, 0.8324], ["Hf", 0.0305, 0.2837, 0.9339], ["O", 0.7987, 0.7761, 0.7032], ["O", 0.1919, 0.3457, 0.963], ["O", 0.019, 0.6213, 0.9069], ["O", 0.8324, 0.2499, 0.856], ["Hf", 0.3096, 0.9953, 0.933], ["O", 0.2975, 0.8466, 0.7042], ["Sn", 0.2446, 0.8976, 0.8165], ["Sn", 0.6876, 0.2363, 0.7323], ["O", 0.4811, 0.5094, 0.652], ["O", 0.7311, 0.9238, 0.8489], ["O", 0.4787, 0.5179, 0.7478], ["Hf", 0.5806, 0.7267, 0.8697], ["Sn", 0.5658, 0.8383, 0.7206], ["Hf", 0.8991, 0.935, 0.8248], ["O", 0.3147, 0.1239, 0.9616], ["O", 0.9692, 0.063, 0.7008], ["O", 0.2872, 0.3502, 0.7036], ["O", 0.6593, 0.8377, 0.9601], ["Sn", 0.8214, 0.8438, 0.9364], ["O", 0.3312, 0.1692, 0.6517], ["Hf", 0.0227, 0.7748, 0.881], ["O", 0.022, 0.8751, 0.7359], ["O", 0.0927, 0.9466, 0.8092], ["Sn", 0.4985, 0.292, 0.8806], ["O", 0.7124, 0.873, 0.7488], ["O", 0.5029, 0.6702, 0.6963], ["O", 0.1787, 0.8161, 0.9597], ["Sn", 0.2544, 0.7836, 0.749], ["O", 0.9753, 0.9941, 0.9583], ["O", 0.203, 0.2773, 0.9107], ["O", 0.8026, 0.6798, 0.7663], ["Sn", 0.9932, 0.4282, 0.7604], ["O", 0.2084, 0.0487, 0.6996], ["O", 0.1719, 0.4808, 0.9177], ["Sn", 0.3238, 0.6225, 0.8186], ["O", 0.3089, 0.1977, 0.8644], ["O", 0.3325, 0.8249, 0.9168], ["O", 0.7014, 0.8679, 0.9041], ["Sn", 0.4938, 0.2416, 0.7985], ["O", 0.9854, 0.6781, 0.6936], ["Hf", 0.7941, 0.0765, 0.8796], ["O", 0.9343, 0.0132, 0.7829], ["O", 0.3524, 0.6701, 0.9588], ["Sn", 0.1296, 0.0234, 0.768], ["O", 0.1706, 0.8125, 0.8541], ["Sn", 0.3207, 0.5143, 0.6769], ["Sn", 0.3541, 0.027, 0.678], ["Sn", 0.8917, 0.0575, 0.7418], ["O", 0.6717, 0.3539, 0.9592], ["O", 0.1869, 0.4662, 0.7579], ["O", 0.4773, 0.1506, 0.9107], ["O", 0.4293, 0.7878, 0.7511], ["Sn", 0.9053, 0.4417, 0.8805], ["O", 0.5113, 0.5108, 0.9601], ["Sn", 0.8711, 0.6358, 0.7323], ["O", 0.4673, 0.6573, 0.9086], ["O", 0.024, 0.4865, 0.9607], ["O", 0.6866, 0.8172, 0.6503], ["O", 0.0015, 0.5327, 0.6495], ["Sn", 0.6178, 0.6379, 0.7772], ["O", 0.1118, 0.174, 0.7464], ["Sn", 0.8223, 0.4823, 0.6717], ["O", 0.2502, 0.7328, 0.7979], ["O", 0.8256, 0.142, 0.648], ["O", 0.6864, 0.3189, 0.6472], ["O", 0.7042, 0.5146, 0.7007], ["O", 0.8024, 0.6953, 0.9074], ["O", 0.5122, 0.6842, 0.8036], ["O", 0.3086, 0.6563, 0.6495], ["Hf", 0.1256, 0.1159, 0.8825], ["O", 0.949, 0.1029, 0.9059], ["Hf", 0.5199, 0.8446, 0.9299], ["O", 0.8785, 0.5865, 0.8566], ["Hf", 0.9933, 0.8926, 0.6918], ["O", 0.3208, 0.2243, 0.7771], ["O", 0.862, 0.2207, 0.7469], ["Sn", 0.1712, 0.1847, 0.6763], ["O", 0.813, 0.3203, 0.6956], ["Sn", 0.6763, 0.5131, 0.9338], ["O", 0.7108, 0.3877, 0.9019], ["O", 0.2216, 0.419, 0.8173], ["Hf", 0.3484, 0.4669, 0.9303], ["Sn", 0.6826, 0.1489, 0.6706], ["O", 0.1921, 0.8517, 0.6521], ["O", 0.4152, 0.7221, 0.8542], ["Sn", 0.169, 0.6462, 0.9366], ["Sn", 0.1653, 0.6822, 0.6754], ["O", 0.8327, 0.1861, 0.9592], ["O", 0.8731, 0.2934, 0.9107], ["O", 0.6739, 0.0361, 0.7082], ["O", 0.4189, 0.0712, 0.8221], ["O", 0.8082, 0.6725, 0.9613], ["O", 0.0362, 0.0052, 0.652], ["O", 0.6009, 0.3244, 0.8424], ["O", 0.2622, 0.9446, 0.7695], ["O", 0.6005, 0.456, 0.7968], ["O", 0.4917, 0.4178, 0.9111], ["O", 0.4961, 0.0116, 0.6507], ["Sn", 0.7059, 0.5361, 0.8345], ["Sn", 0.6581, 0.6537, 0.6738], ["O", 0.7704, 0.7298, 0.8188], ["O", 0.08, 0.4876, 0.8594], ["O", 0.5712, 0.1801, 0.7668], ["O", 0.5166, 0.0152, 0.9572], ["Sn", 0.2867, 0.3624, 0.75], ["Hf", 0.6801, 0.2053, 0.9325], ["O", 0.5345, 0.1634, 0.6989], ["O", 0.7975, 0.6273, 0.6478], ["O", 0.1462, 0.9604, 0.9058]]}, "definitions": "The barrier for holes is the channel's valence edge less the insulator's, and that for electrons is the insulator's conduction edge less the channel's. By our own rule, the glass's valence edge passes over one filled level for every 20 anions, which in oxides usually puts it 0.2 to 0.7 eV under the highest, and with nitrogen can put it further. Its conduction edge passes over up to as many empty levels that are spread over fewer than ten atoms.", "run_times": ["r²SCAN and HSE06 on the channel's crystal (4 atoms): 11 s on 16 vCPUs (Intel Xeon).", "melt, quench and vibrations of the glass with PET-MAD, 6 runs (108 atoms): 1,080 to 2,006 s each on 4 vCPUs (AMD EPYC, Intel Xeon).", "r²SCAN relaxation of the glass in the DFT code, 6 runs (108 atoms): 212 to 473 s each on 16 vCPUs (Intel Xeon).", "levels of the glass in the DFT code, once with HSE06 and twice with dielectric-dependent PBE0, 6 runs (108 atoms): 682 to 1,866 s each on 16 vCPUs (Intel Xeon).", "melt and quench of the insulator on the channel with PET-MAD, 10 runs (288 atoms): 807 to 1,310 s each on 16 vCPUs (AMD EPYC, Intel Xeon).", "r²SCAN relaxation of the stack in the DFT code, 10 runs (378 atoms): 413 to 1,434 s each on 16 vCPUs (Intel Xeon)."]}